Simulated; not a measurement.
{"formula": "CaPd2F8", "space_group": "C2/m", "property": "Bader charges", "method": {"name": "r²SCAN, with Bader's analysis of the density", "program": "our DFT code", "known_error": "In our tests on over 100 crystals, our DFT code's and VASP's mean charges of an element differed by 0.01 e in the median, and by about 0.3 e at most, in perchlorates, where our DFT code's match a calculation with all the electrons."}, "notes": ["Sites are numbered by element in the order of the structure's list, and are given only where an element's atoms differ by 0.05 e or more.", "A Bader charge is not an oxidation state: in a salt it's usually smaller, and in an alloy it also counts how the atoms share the space.", "Our own script averages the atoms' charges, and gives any maximum of the density on a bond between two like atoms of a non-metal or metalloid to those atoms.", "The remaining notes are on the crystal's structure and ground state.", "r²SCAN can choose the wrong magnetic order, or give one to a crystal that really has none."], "caution": "The crystal's structure or ground state is in some doubt; see the notes after the results.", "values": {"mean_charges_e": {"Ca": 1.72, "Pd": 1.63, "F": -0.62}, "charges_of_unlike_sites_e": {"F1": -0.63, "F2": -0.59, "F3": -0.64}, "mean_basin_volumes_Å3": {"Ca": 12.1, "Pd": 12.5, "F": 14.9}}, "structure": {"cell": {"a": 9.705, "b": 7.202, "c": 4.492, "beta": 93.79}, "sites": [["Ca", "2a", 0, 0, 0], ["Pd", "4i", 0.3821, 0, 0.7421], ["F", "4i", 0.1842, 0, 0.7299], ["F", "4i", 0.4102, 0, 0.2445], ["F", "8j", 0.1148, 0.2323, 0.2528]], "relaxed_in": "r²SCAN", "starting_structure": "a calculated one from the Alexandria database"}, "ground_state": {"method": "r²SCAN", "program": "our DFT code", "energy_above_hull_meV_per_atom": 69, "magnetic_order": "antiferromagnetic"}, "notes_on_the_results": {"notes": ["The remaining notes are on the crystal's structure and ground state.", "Without a U, the gap in r²SCAN of a compound with moments on an open d shell can be several times too narrow."]}, "run_times": {"this_property": ["Our DFT code, r²SCAN single point with Bader charges (22 atoms, 120 k-points, spin-polarised): 35 s on 16 vCPUs (AMD EPYC)."]}}